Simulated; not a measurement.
{"formula": "ZnGa3ON3", "space_group": "P1", "property": "point defect", "of": {"defect": "Si on Ga's site", "site": ["Ga", "1a", 0.1579, 0.8303, 0.7543]}, "method": {"name": "DD-RSH-CAM supercell at one k-point, with the atoms held where r²SCAN left them after a search in PBEsol, and corrected for its size", "program": "VASP 6.6.1, with our DFT code for the band gap and the permittivities, and pydefect 0.10.1 for the correction", "known_error": "Seventeen donors' levels were 0.19 eV from measured ones on average, but the six deeper than 0.1 eV were 0.4 off and the worst 1.7."}, "notes": ["Only the nearest neighbours are listed, so longer bonds may be left out.", "The remaining notes are on the crystal's structure and ground state.", "The gap of an oxide of Zn, Cd, In or tetravalent Sn in r²SCAN is often half the real one."], "caution": "Some of these results are doubtful; see the notes after them.", "values": {"host_band_gap_eV": 3.21, "stable_charges": [1, 0], "further_charges_may_be_stable": true, "transition_levels": [{"charges": "+1/0", "above_valence_band_eV": 3.18, "below_conduction_band_eV": 0.03, "kind": "shallow donor"}]}, "structure": {"cell": {"a": 6.395, "b": 6.395, "c": 10.393, "alpha": 90.03, "beta": 90.05, "gamma": 119.99}, "sites": [["Zn", "1a", 0, 0, 0], ["Zn", "1a", 0.1609, 0.8238, 0.2469], ["Zn", "1a", 0.4902, 0.496, 0.4992], ["Zn", "1a", 0.6615, 0.8387, 0.7503], ["Ga", "1a", 0.1494, 0.3239, 0.7559], ["Ga", "1a", 0.1569, 0.3376, 0.2557], ["Ga", "1a", 0.1579, 0.8303, 0.7543], ["Ga", "1a", 0.4832, 0.9973, 0.0055], ["Ga", "1a", 0.4829, 0.487, 0.0044], ["Ga", "1a", 0.5011, 0.0031, 0.5057], ["Ga", "1a", 0.6481, 0.828, 0.2561], ["Ga", "1a", 0.6577, 0.3231, 0.7541], ["Ga", "1a", 0.6584, 0.3285, 0.2543], ["Ga", "1a", 0.983, 0.4841, 0.5039], ["Ga", "1a", 0.985, 0.0023, 0.5061], ["Ga", "1a", 0.9913, 0.4963, 0.0042], ["O", "1a", 0.1554, 0.8286, 0.4501], ["O", "1a", 0.4846, 0.4846, 0.7016], ["O", "1a", 0.6442, 0.8216, 0.9498], ["O", "1a", 0.9831, 1.0011, 0.1995], ["N", "1a", 0.1498, 0.326, 0.4403], ["N", "1a", 0.1599, 0.338, 0.9402], ["N", "1a", 0.16, 0.8228, 0.9407], ["N", "1a", 0.4841, 0.9993, 0.69], ["N", "1a", 0.4898, 0.4957, 0.1915], ["N", "1a", 0.4992, 0.0016, 0.1899], ["N", "1a", 0.6564, 0.3294, 0.9406], ["N", "1a", 0.6594, 0.3262, 0.4404], ["N", "1a", 0.6602, 0.8367, 0.441], ["N", "1a", 0.9837, 0.4865, 0.19], ["N", "1a", 0.9896, 0.4962, 0.6905], ["N", "1a", 0.9998, 0.9996, 0.6908]], "relaxed_in": "r²SCAN", "starting_structure": "a calculated one from the Open Quantum Materials Database"}, "ground_state": {"method": "r²SCAN", "program": "our DFT code", "energy_above_hull_meV_per_atom": 32, "magnetic_order": "none"}, "notes_on_the_results": {"notes": ["Charges from +1 to −1 were calculated, in a supercell of 96 atoms whose images lie 11.1 Å apart. There, at one mean-value k-point, away from Γ, VASP relaxed ten defect structures with PBEsol, and then, with r²SCAN, the best at each charge that the defect held. A relaxation stops, often at its first step in the second functional, once it is predicted to gain under 4 meV more in the first or 8 meV in the second, and that gain is counted. One that runs out of steps may have up to 50 meV left. The size correction (after Kumagai and Oba) uses a static permittivity of 9.6 to 10.9 by axis. Of three sites it is on the one that is lowest at a charge of +1, by 0.31 and 0.31 eV in PBEsol. Its other charges were started only there, and on another site its levels may differ. Of the twelve sites that Ga has, only three were calculated.", "VASP then ran DD-RSH-CAM on two of the defect's structures and on the perfect cell, with the atoms held. Those are the states that were stable in r²SCAN or might become so, and the hybrid hasn't tested any other charge. The valence-band top is the perfect cell's highest level, moved by r²SCAN's step from its k-point to the true top, and the gap of 3.2 eV is DD-RSH-CAM's by our DFT code. DD-RSH-CAM's share of exact exchange falls from 100% at short range to 19% at long range, which is the inverse of the crystal's electronic permittivity, and is half way between at 0.3 Å.", "As the Fermi level rises through the gap, the defect's charge goes from +1 to 0. (+1/0) is shallow: no deeper state of its electron was found, and a hydrogen-like model with a calculated band mass of 0.19 free-electron masses binds it by roughly 0.026 eV. No negative state was found to be stable in the gap.", "Counting from the valence-band top, the study from r²SCAN's energies, in HSE06's gap of 2.6 eV, has (+1/0) shallow, about 0.026 eV from the conduction-band bottom by a hydrogen-like model.", "At a charge of +1, it has 4 N at 1.76 to 1.80 Å, where Ga had 4 N at 1.93 to 1.96 Å.", "In DD-RSH-CAM some of the charge is in a band at a charge of 0, so that state is left out.", "At a charge of −1 the extra electrons spread widely from each of the search's usual starting structures that settled in PBEsol, whose conduction band lies too low. So three distorted starting structures were relaxed again at a k-point where that band lies 0.74 eV higher. None gave a settled structure with those electrons localised in the gap. A DX centre isn't ruled out.", "These further numbers aren't settled. A state at a charge of 0 isn't counted, since some of the charge is in a band. If it is counted, then by DD-RSH-CAM's own states, at +1 and 0, (+1/0) lies 0.55 eV inside the conduction band. The energy of so spread an electron depends on the cell. At its one k-point, the perfect crystal's lowest empty level lies 1.10 eV above the conduction-band bottom, and the electron gains up to 0.33 eV by exchange with itself.", "A shallow level's depth isn't the hybrid's own, since the model takes its mass and permittivity from the study in r²SCAN. In our tests on nine oxides of Zn, Cd or main-group metals, DD-RSH-CAM's gap was always wider than the measured one, by 0.7 eV on average. So this gap may be too wide, and levels may lie nearer one edge or both than is given."]}, "run_times": {"this_property": ["Our DFT code, r²SCAN DFPT permittivity and Born charges with their ground state (32 atoms, 60 k-points, 120-point k-mesh for the density and further k-points of its own for the field's response): 13 min on 16 vCPUs (Intel Xeon).", "Our DFT code, RPA@r²SCAN dielectric matrix at one q-point with its ground state (32 atoms, 4 k-points, 1,536 empty bands, 150 eV screening cutoff): 2.6 min on 16 vCPUs (AMD EPYC).", "Our DFT code, DD-RSH-CAM single point (32 atoms, 32 k-points): 7.5 min on 16 vCPUs (AMD EPYC).", "Our DFT code, r²SCAN single point (32 atoms, 32 k-points): 27 s on 4 vCPUs (Intel Xeon 6975P-C).", "Our DFT code, HSE06 single point (32 atoms, 32 k-points): 8.1 min on 16 vCPUs (AMD EPYC).", "Our DFT code, r²SCAN single point with band energies (32 atoms, 60 k-points, bands at 4 k-points): 56 s on 16 vCPUs (Intel Xeon).", "Our DFT code, r²SCAN DFPT Γ-point phonons, permittivity and Born charges with their ground state (32 atoms, 60 k-points, 120-point k-mesh for the density and further k-points of its own for the field's response): 13 min on 16 vCPUs (AMD EPYC).", "pydefect, finite-size charge corrections, 10 runs: 2 to 3 s each on 4 vCPUs, summing to 26 s.", "Its runs, timed or not, include those on the perfect crystal, and the semilocal search for the defect's structures."]}}